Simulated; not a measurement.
{"formula": "C10H8Br2CdN2", "space_group": "Pban", "property": "Bader charges", "method": {"name": "r²SCAN+rVV10, with Bader's analysis of the density", "program": "our DFT code", "known_error": "In our tests on over 100 crystals, our DFT code's and VASP's mean charges of an element differed by 0.01 e in the median, and by about 0.3 e at most, in perchlorates, where our DFT code's match a calculation with all the electrons."}, "notes": ["Sites are numbered by element in the order of the structure's list, and are given only where an element's atoms differ by 0.05 e or more.", "A Bader charge is not an oxidation state: in a salt it's usually smaller, and in an alloy it also counts how the atoms share the space.", "Our own script averages the atoms' charges, and gives any maximum of the density on a bond between two like atoms of a non-metal or metalloid to those atoms.", "The remaining notes are on the crystal's structure and ground state.", "The gap in r²SCAN+rVV10 is typically 20 to 30% too narrow, by our tests."], "values": {"mean_charges_e": {"N": -1.33, "H": 0.1, "Cd": 1.15, "C": 0.2, "Br": -0.64}, "charges_of_unlike_sites_e": {"C1": -0.01, "C2": 0.54, "C3": -0.03}, "mean_basin_volumes_Å3": {"N": 14.0, "H": 6.2, "Cd": 16.0, "C": 11.1, "Br": 36.7}}, "structure": {"origin_choice": 2, "cell": {"a": 11.761, "b": 12.486, "c": 3.859}, "sites": [["N", "4g", 0.0502, 0.25, 0], ["H", "8m", 0.0421, 0.0906, 0.1342], ["H", "8m", 0.1682, 0.5829, 0.1413], ["Cd", "2a", 0.25, 0.25, 0], ["C", "4g", 0.6874, 0.25, 0], ["C", "8m", 0.0083, 0.6608, 0.0724], ["C", "8m", 0.1258, 0.6571, 0.0747], ["Br", "4j", 0.25, 0.09, 0.5]], "relaxed_in": "r²SCAN+rVV10", "starting_structure": "a measured one from the Crystallography Open Database"}, "ground_state": {"method": "r²SCAN+rVV10", "program": "our DFT code", "energy_above_hull_meV_per_atom": 190, "magnetic_order": "none"}, "run_times": {"this_property": ["Our DFT code, r²SCAN+rVV10 single point with Bader charges (46 atoms, 84 k-points): 27 s on 16 vCPUs (AMD EPYC)."]}}